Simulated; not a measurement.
{"formula": "IrPt3B2", "space_group": "C2/m", "property": "plasma frequency and Fermi velocity", "method": {"name": "r²SCAN", "program": "The DFT code and BoltzTraP2 26.3.1", "known_error": "In our tests on 28 metals, its plasma frequencies missed the measured ones by 13% in the median and were mostly too high, most of all in the magnets Fe and FeSn, at 1.7 and 2.6 times the measured."}, "notes": ["BoltzTraP2 interpolated the bands from 7922 irreducible k-points. The sums over the Fermi surface are at 300 K, without spin–orbit coupling. The plasma frequency is Drude's, unscreened. All electrons are taken to have one mean free path λ, which isn't calculated. Correlations that make electrons heavier are left out."], "caution": "The crystal's structure or ground state is in some doubt; see the notes after the results.", "structure": {"cell": {"a": 12.35, "b": 3.447, "c": 7.913, "beta": 113.1}, "sites": [["Ir", "4i", 0.07, 0, 0.1859], ["Pt", "4i", 0.1798, 0, 0.5535], ["Pt", "4i", 0.2978, 0, 0.9206], ["Pt", "4i", 0.4379, 0, 0.3027], ["B", "4i", 0.1109, 0, 0.9253], ["B", "4i", 0.3731, 0, 0.6441]], "relaxed_in": "r²SCAN", "starting_structure": "a calculated one from the Alexandria database"}, "values": {"plasma_frequency_eV": 5.29, "rms_fermi_velocity_1e5_m_per_s": 6.58, "resistivity_times_mean_free_path_1e-16_ohm_m2": 12.6, "lowest_plasma_frequency_eV": 4.77, "highest_plasma_frequency_eV": 5.84, "resistivity_times_mean_free_path_along_best_axis_1e-16_ohm_m2": 10.7, "resistivity_times_mean_free_path_along_worst_axis_1e-16_ohm_m2": 14.6}, "ground_state": {"method": "r²SCAN", "program": "dft", "energy_above_hull_meV_per_atom": 43, "magnetic_order": "none"}, "notes_on_the_results": {"notes": ["The plasma frequency is 5.84 eV along b, 5.22 at 7° from a and 4.77 at 7° from the normal to the ab plane, with a root mean square of 5.29. On their own k-mesh, these sums have 0.32 states per eV and atom at the Fermi level.", "The resistivity times λ is 10.7 × 10⁻¹⁶ Ω m² along b, 13.1 at 12° from a and 14.6 at 12° from the normal to the ab plane, with a harmonic mean of 12.6.", "The remaining notes are on the crystal's structure and ground state.", "Started from a learned potential's guess instead, DFT relaxes the crystal into another form, with space group C2/m and 13.02 Å³ per atom, which is 21 meV per atom lower, and which the energy above the hull doesn't count."]}, "run_times": {"this_property": ["r²SCAN single point with band energies, 17 runs (12 atoms, 300 k-points): from 14 s (bands at 396 k-points) to 38 s (bands at 1,132 k-points) on 16 vCPUs (AMD EPYC), summing to 7.9 min.", "BoltzTraP2, band interpolation and Boltzmann transport, 4 runs (12 atoms, 6 bands): from 6 s (138 irreducible k-points) to 46 s (2,871 irreducible k-points) on 4 vCPUs (AMD EPYC), summing to 68 s.", "BoltzTraP2, band interpolation and Boltzmann transport (12 atoms, 6 bands, 7,922 irreducible k-points): 2.5 min on 32 vCPUs (AMD EPYC).", "Together these used 3.5 vCPU-hours."]}}